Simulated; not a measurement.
{"title": "Dissociative adsorption, on bare anatase TiO₂(101): Ti(OiPr)₄ dissociates at its bond to OiPr", "sort": "dissociative adsorption", "process": "Steps of this sort occur in chemical vapour and atomic layer deposition. These molecules and this surface are one of many combinations that were calculated for comparison, and need not be a working process.", "equation": "Ti(OiPr)₄ → Ti(OiPr)₃* + OiPr*", "notation": "A star marks what is bound to the surface. OiPr is isopropoxo.", "surface": "bare anatase TiO₂(101)", "molecules": ["Ti(OiPr)₄, tetraisopropoxotitanium (TTIP)"], "series": [{"series": "on several surfaces: Ti(OiPr)₄ dissociates at its bond to OiPr", "what_changes": "the surface", "here": "bare anatase TiO₂(101)"}, {"series": "on bare anatase TiO₂(101): TiL₄ dissociates at its bond to L", "what_changes": "the ligand L", "here": "OiPr"}], "method": {"slab": "The slab was cut from the bulk crystal, with 4 corrugated layers, of which the lowest is held. Its back is bare and relaxed. The cell has r²SCAN+rVV10's own lattice constants. For this record DFT relaxed all but the 36 held atoms of the slab's 144 (Ti₄₈O₉₆), in a periodic cell of 11.33 by 10.25 Å at 90° (1.16 nm²) that is 32.5 Å high.", "dft": "Plane-wave PAW DFT in our DFT code, with a cutoff of 540 eV (around which the plane waves fade out), the Γ point alone, Gaussian smearing of 0.01 eV and a dipole correction. Each gas is one molecule in a box, at the same cutoff. Structures were converged on r²SCAN+rVV10's own forces, to 0.03 eV/Å unless a doubt says otherwise, by our optimiser, in which a learned potential only chooses the next point. Each energy is then a single point with a search for lower electronic states, magnetic ones included. The values in HSE06-D3(BJ), rev-vdW-DF2, RPBE and ωB97M-V are such single points on r²SCAN+rVV10's structures, and not those methods' own minima or saddles. RPBE has no dispersion term, so can put a state that dispersion binds, as it does a large adsorbed molecule, far too high.", "search": "Paths were searched with the potential PET-MAD (PET-MAD-S 1.6, learned from r²SCAN without spin), with D3(BJ) added. From 10 choices of reacting atoms it relaxed 224 poses with the bonds half made, tried to climb from 40 of them to saddles, and drove the bonds from 20 other starts, and found 17 paths, repeats included. The choices were of these sorts: with the molecule's Ti brought to an O atom bonded to two Ti, and its O to a Ti atom bonded to five O, across the bond between those; with the molecule's Ti brought to an O atom bonded to two Ti, and its O to a Ti atom bonded to five O; with the molecule's Ti brought to an O atom bonded to three Ti, and its O to a Ti atom bonded to five O, across the bond between those; with the molecule's Ti brought to an O atom bonded to three Ti, and its O to a Ti atom bonded to five O. A second learned potential made 189 further searches for saddles and relaxed 200 poses of the adsorbed gas. The path that is given began as the second potential's proposal. 7 of the lowest paths were then tried in DFT. The record gives one that runs downhill from the gas if there is one, and otherwise the lowest, preferring those without side reactions. Each saddle has a negative curvature in DFT, and was followed down on both sides. A lower path, or another reaction altogether, may exist. Any barrier between the gas and the path's start wasn't searched for in DFT.", "zero_point_terms": "They are harmonic, from the vibrations of 14 atoms at and around the reacting bonds, with all the others held. Each is for r²SCAN+rVV10's own states, and needn't suit a method whose value is between others. None is given for a value whose free molecule isn't wholly among those atoms.", "warnings": "The optimiser's points go through the program's interface for dynamics, which can warn of a trajectory's energy whenever the search jumps to an unrelated structure. A real change of electronic state at a given structure shows against its single point, and is then listed as a doubt."}, "known_errors": ["This sort of step missed our check against measurements. Against 2 measured activation energies of water's and methanol's sticking on Si(001), with zero-point terms added, r²SCAN+rVV10 was off by 0.45 eV on average (123% of their mean size), and too low in each. On the same structures the error was 0.27 eV (74%) in HSE06-D3(BJ), 0.33 eV (92%) in rev-vdW-DF2, 0.15 eV (40%) in RPBE. An apparent activation energy of sticking is only a rough measure of the saddle's energy from the gas. No precursor was checked.", "In 97 random steps of this kind, searched with one potential, a second search with twice the tries found a path more than 0.1 eV lower, or one with no barrier, in 16, where barriers averaged 0.9 eV. Three slower ones hadn't ended, and neither search can find a mechanism that wasn't among its routes.", "On our structures, mostly of non-metals, VASP's single points repeated 133 of r²SCAN+rVV10's barriers to 0.008 eV on average (1% of their mean size), and 159 reaction energies to 0.012 eV (1%). A finer k-mesh moved such values by under 0.01 eV on average (under 1%), and by 0.17 eV at most.", "Energies are electronic ones, extrapolated to no smearing, with no zero-point, thermal or entropy terms and no spin–orbit coupling. They hold for this slab and coverage, and the slab's size wasn't varied for this case."], "doubts": ["Some of these results are doubtful; see the notes after them."], "reacting_bonds": {"site_and_mechanism": "with the molecule's Ti brought to an O atom bonded to two Ti, and its O to a Ti atom bonded to five O, across the bond between those", "bonds_to_form": ["Ti145–O139", "O160–Ti133"], "bonds_to_break": ["Ti145–O160"], "bonds_free_to_break_or_stay": ["O139–Ti133"]}, "outcome": "One saddle was found on the path.", "values": [{"quantity": "barrier, for a later part of the step", "definition": "The energy of the saddle less that of the adsorbed complex. The path itself starts 0.04 eV above the latter, and no barrier between those two was calculated.", "eV": {"r²SCAN+rVV10": 0.05, "HSE06-D3(BJ)": 0.01, "rev-vdW-DF2": 0.08, "RPBE": 0.12, "ωB97M-V": 0.06}, "agreement": "The slab's 4 methods with dispersion span 0.07 eV.", "zero_point_term_to_add_eV": {"r²SCAN+rVV10": -0.04}}, {"quantity": "saddle's energy from the gas, for a later part of the step", "definition": "The energy of the saddle less that of the reactants apart. It's negative where the saddle lies below the gas's level.", "eV": {"r²SCAN+rVV10": -2.54, "HSE06-D3(BJ)": -2.74, "rev-vdW-DF2": -2.0, "RPBE": 1.05, "ωB97M-V": -2.66}, "agreement": "The slab's 4 methods with dispersion agree on the sign, and span 0.74 eV, or 29% of r²SCAN+rVV10's value. RPBE, without dispersion, has the opposite sign to r²SCAN+rVV10."}, {"quantity": "reverse barrier, for a part of the step", "definition": "The energy of the saddle less that of the path's end.", "eV": {"r²SCAN+rVV10": 0.19, "HSE06-D3(BJ)": 0.25, "rev-vdW-DF2": 0.22, "RPBE": 0.36, "ωB97M-V": 0.21}, "agreement": "The slab's 4 methods with dispersion span 0.06 eV, or 32% of r²SCAN+rVV10's value.", "zero_point_term_to_add_eV": {"r²SCAN+rVV10": -0.03}}, {"quantity": "largest rise", "definition": "Each method's own largest rise from one state to a later one, between the reactants and the products, among the states that it calculated. In r²SCAN+rVV10 it's from the adsorbed complex to the saddle.", "eV": {"r²SCAN+rVV10": 0.05, "HSE06-D3(BJ)": 0.01, "rev-vdW-DF2": 0.08, "RPBE": 1.05, "ωB97M-V": 0.06}, "agreement": "The slab's 4 methods with dispersion span 0.07 eV.", "zero_point_term_to_add_eV": {"r²SCAN+rVV10": -0.04}}, {"quantity": "adsorption energy", "definition": "The energy of the adsorbed complex less that of the reactants apart. It's negative where the gas binds, before it reacts. Only places near the reacting sites were searched.", "eV": {"r²SCAN+rVV10": -2.59, "HSE06-D3(BJ)": -2.75, "rev-vdW-DF2": -2.08, "RPBE": 0.94, "ωB97M-V": -2.72}, "agreement": "The slab's 4 methods with dispersion agree on the sign, and span 0.67 eV, or 26% of r²SCAN+rVV10's value. RPBE, without dispersion, has the opposite sign to r²SCAN+rVV10."}, {"quantity": "reaction energy", "definition": "The energy of the path's end less that of the reactants apart. It's negative where the step releases energy. The product is the minimum in which this path ends, and may not be the lowest.", "eV": {"r²SCAN+rVV10": -2.74, "HSE06-D3(BJ)": -2.99, "rev-vdW-DF2": -2.22, "RPBE": 0.69, "ωB97M-V": -2.88}, "agreement": "The slab's 4 methods with dispersion agree on the sign, and span 0.77 eV, or 28% of r²SCAN+rVV10's value. RPBE, without dispersion, has the opposite sign to r²SCAN+rVV10."}, {"quantity": "reaction energy to the lowest product found", "definition": "The same equation's energy, to the lowest product of a separate search over sites and conformers, which a learned potential proposed and DFT relaxed. No path to that product was calculated. This case's series take this value. Its route or site, before it relaxed: with the molecule's Ti brought to an O atom bonded to two Ti, and its O to a Ti atom bonded to five O, across the bond between those. In it Ti133 is bonded to O160, O128, O127, O123, O139 and O109; O139 is bonded to Ti145, Ti115 and Ti133; Ti145 is bonded to O171, O139, O182, O149 and O129; O160 is bonded to C158 and Ti133.", "eV": {"r²SCAN+rVV10": -3.11, "HSE06-D3(BJ)": -3.29, "rev-vdW-DF2": -2.57, "RPBE": 0.31, "ωB97M-V": -3.22}, "agreement": "The slab's 4 methods with dispersion agree on the sign, and span 0.72 eV, or 23% of r²SCAN+rVV10's value. RPBE, without dispersion, has the opposite sign to r²SCAN+rVV10."}], "notes": ["No rate is given, since the barrier or the vibrations that were calculated don't support one."], "states": {"about": "All of these are r²SCAN+rVV10's, unless a key names another method. An atom's number is its place in the cell, and a bonded neighbour is any atom within about 1.3 times the sum of the covalent radii, which at a saddle can be a mere contact. Energies count from the surface before the step, with any arriving gas far away. An imaginary wavenumber is from DFT's curvature along a direction that the optimiser's model gave, so its size is a lower limit. Stiff vibrations are the harmonic ones above 1300 cm⁻¹, of the atoms around the reacting bonds alone. A slab's gap and edges are those of the whole thin slab at its k-points, surface states and underside included, so they aren't the material's own. Where a molecule has no bound empty level, its LUMO is a state of its box. The dipole is the whole cell's, and is positive where its positive end is on top.", "in_order": [{"state": "the surface before the step", "is": "a minimum", "lengths_Å": {"O139–Ti133": 1.82}, "bonded_neighbours_Å": {"Ti133": "O109 1.77, O139 1.82, O127 1.97, O128 1.97, O123 2.03", "O139": "Ti133 1.82, Ti115 1.83"}, "bader_charges_e": {"Ti133": 2.29, "O139": -1.04}, "gap_eV": {"r²SCAN+rVV10": 2.89, "HSE06-D3(BJ)": 4.03}, "band_edges_from_the_vacuum_eV": {"r²SCAN+rVV10": {"highest_filled": -7.85, "lowest_empty": -4.96}, "HSE06-D3(BJ)": {"highest_filled": -8.58, "lowest_empty": -4.55}}, "dipole_e_Å": 0.0}, {"state": "the arriving gas", "is": "a molecule of TiC₁₂H₂₈O₄", "lengths_Å": {"Ti145–O160": 1.8}, "stiff_vibrations_per_cm": [1306, 1348, 2973], "bonded_neighbours_Å": {"Ti145": "O149 1.80, O160 1.80, O171 1.81, O182 1.81", "O160": "C158 1.41, Ti145 1.80"}, "bader_charges_e": {"Ti145": 2.26, "O160": -1.17}, "homo_lumo_gap_eV": {"r²SCAN+rVV10": 4.69, "HSE06-D3(BJ)": 5.96}}, {"state": "the adsorbed complex", "is": "a minimum off the path, the lowest that was found with the gas whole, which may lie at another site", "energy_eV": -2.59, "lengths_Å": {"Ti145–O160": 1.99, "O182–Ti138": 2.05, "O160–Ti135": 2.07}, "stiff_vibrations_per_cm": [1368, 3064], "bonded_neighbours_Å": {"Ti135": "O141 1.84, O131 1.90, O111 1.91, O122 2.05, O129 2.05, O160 2.07", "Ti138": "O144 1.85, O114 1.91, O132 1.92, O129 2.04, O182 2.05, O121 2.06", "Ti145": "O171 1.76, O149 1.79, O160 1.99, O182 2.00, O129 2.08", "O160": "C158 1.45, Ti145 1.99, Ti135 2.07", "O182": "C180 1.46, Ti145 2.00, Ti138 2.05"}, "bader_charges_e": {"Ti135": 2.34, "Ti138": 2.34, "Ti145": 2.29, "O160": -1.18, "O182": -1.17, "sum over the atoms from the gas": 0.16}, "gap_eV": {"r²SCAN+rVV10": 2.54, "HSE06-D3(BJ)": 3.67}, "dipole_e_Å": 0.67, "other_bonds_since_the_reactants": "O129–Ti145, Ti135–O160 and Ti138–O182 formed"}, {"state": "the path's start", "is": "a minimum", "energy_eV": -2.55, "lengths_Å": {"Ti145–O139": 1.87, "O160–Ti133": 1.98, "Ti145–O160": 2.2, "O139–Ti133": 2.04}, "other_bonds_since_the_reactants": "Ti138–O182 formed"}, {"state": "the saddle", "is": "a saddle", "energy_eV": -2.54, "lengths_Å": {"Ti145–O139": 1.87, "O160–Ti133": 1.9, "Ti145–O160": 2.41, "O139–Ti133": 2.04}, "angles_deg": {"O160–Ti145–O139": 67, "Ti133–O139–Ti145": 114, "Ti145–O160–Ti133": 98, "O139–Ti133–O160": 75}, "imaginary_wavenumber_per_cm": 62, "stiff_vibrations_per_cm": [1374, 2992], "bonded_neighbours_Å": {"Ti133": "O160 1.90, O123 1.96, O127 1.96, O128 1.97, O109 1.98, O139 2.04", "O139": "Ti145 1.87, Ti115 1.90, Ti133 2.04", "Ti145": "O171 1.79, O149 1.79, O139 1.87, O182 1.97, O160 2.41", "O160": "C158 1.44, Ti133 1.90, Ti145 2.41"}, "bader_charges_e": {"Ti133": 2.37, "O139": -1.19, "Ti145": 2.3, "O160": -1.16, "sum over the atoms from the gas": 0.13}, "gap_eV": {"r²SCAN+rVV10": 2.48, "HSE06-D3(BJ)": 3.62}, "dipole_e_Å": 0.6, "other_bonds_since_the_reactants": "Ti138–O182 formed"}, {"state": "the path's end", "is": "a minimum", "energy_eV": -2.74, "lengths_Å": {"Ti145–O139": 1.85, "O160–Ti133": 1.77, "Ti145–O160": 3.33, "O139–Ti133": 2.03}, "stiff_vibrations_per_cm": [1352, 2966], "bonded_neighbours_Å": {"Ti133": "O160 1.77, O127 1.96, O123 1.98, O128 1.99, O139 2.03, O109 2.08", "O139": "Ti145 1.85, Ti115 2.00, Ti133 2.03", "Ti145": "O149 1.78, O171 1.79, O139 1.85, O182 1.91", "O160": "C158 1.41, Ti133 1.77"}, "bader_charges_e": {"Ti133": 2.35, "O139": -1.22, "Ti145": 2.28, "O160": -1.11, "sum over the atoms from the gas": 0.22}, "gap_eV": {"r²SCAN+rVV10": 2.75, "HSE06-D3(BJ)": 3.86}, "dipole_e_Å": 0.74, "other_bonds_since_the_reactants": "Ti138–O182 formed"}]}, "structures": {"about": "Positions in Å of the reacting groups and the atoms that hold them, with the vacuum along +z. The slab is periodic in its plane, so two bonded atoms may be printed a cell apart. The minima and saddles are r²SCAN+rVV10's.", "the path's start": "O109 1.95 2.08 16.52; Ti115 1.88 3.97 17.19; O123 1.88 -0.81 17.50; O127 -0.04 0.61 18.04; O128 3.79 0.62 18.13; Ti133 1.87 1.04 18.15; Ti138 0.00 6.13 18.19; O139 1.58 2.97 18.75; Ti145 0.86 3.07 20.48; C146 -1.64 0.29 21.10; C147 -1.69 1.71 21.65; C148 -2.07 1.71 23.12; O149 -0.44 2.37 21.50; H150 -1.05 0.24 20.18; H151 -1.15 -0.38 21.80; H152 -2.65 -0.08 20.91; H153 -2.42 2.28 21.07; H154 -1.32 1.17 23.70; H155 -2.14 2.73 23.51; H156 -3.04 1.23 23.25; C157 1.74 -1.13 21.18; C158 2.26 0.30 21.21; C159 3.79 0.30 21.23; O160 1.75 1.08 20.12; H161 0.65 -1.16 21.16; H162 2.11 -1.65 20.30; H163 2.09 -1.65 22.07; H164 1.90 0.80 22.12; H165 4.19 1.29 21.02; H166 4.14 -0.02 22.21; H167 4.17 -0.41 20.49; C168 4.34 3.64 22.59; C169 3.52 3.94 21.36; C170 3.56 5.42 21.00; O171 2.16 3.54 21.60; H172 5.39 3.88 22.40; H173 3.99 4.24 23.43; H174 4.27 2.59 22.86; H175 3.89 3.36 20.50; H176 3.34 6.05 21.87; H177 2.80 5.65 20.25; H178 4.56 5.69 20.64; C179 0.05 5.90 22.26; C180 -0.73 5.66 20.98; C181 -2.09 5.03 21.25; O182 0.07 4.91 20.02; H183 -0.53 6.55 22.92; H184 1.00 6.38 22.05; H185 0.24 4.96 22.79; H186 -0.91 6.64 20.52; H187 -2.77 5.81 21.63; H188 -2.51 4.60 20.35; H189 -2.02 4.26 22.01", "the saddle": "O109 1.95 2.08 16.53; Ti115 1.89 3.94 17.19; O123 1.89 -0.82 17.49; O127 -0.04 0.60 18.04; O128 3.80 0.61 18.12; Ti133 1.87 1.01 18.19; Ti138 0.01 6.15 18.13; O139 1.57 2.95 18.77; Ti145 0.80 3.13 20.46; C146 -1.63 0.25 21.09; C147 -1.70 1.67 21.63; C148 -2.08 1.68 23.10; O149 -0.46 2.35 21.48; H150 -1.05 0.21 20.16; H151 -1.12 -0.40 21.80; H152 -2.63 -0.15 20.91; H153 -2.44 2.24 21.05; H154 -1.32 1.15 23.68; H155 -2.16 2.70 23.49; H156 -3.04 1.18 23.24; C157 1.79 -1.19 21.25; C158 2.32 0.23 21.21; C159 3.84 0.24 21.19; O160 1.78 0.96 20.09; H161 0.71 -1.22 21.25; H162 2.15 -1.75 20.38; H163 2.16 -1.68 22.15; H164 1.97 0.78 22.10; H165 4.24 1.23 20.96; H166 4.22 -0.06 22.18; H167 4.22 -0.49 20.46; C168 4.31 3.58 22.57; C169 3.49 3.91 21.34; C170 3.55 5.40 21.01; O171 2.13 3.52 21.59; H172 5.36 3.80 22.39; H173 3.97 4.17 23.42; H174 4.22 2.53 22.83; H175 3.86 3.34 20.48; H176 3.33 6.01 21.89; H177 2.80 5.65 20.26; H178 4.55 5.66 20.66; C179 0.01 5.91 22.30; C180 -0.76 5.68 21.01; C181 -2.12 5.05 21.27; O182 0.03 4.91 20.06; H183 -0.57 6.57 22.95; H184 0.97 6.39 22.09; H185 0.19 4.97 22.82; H186 -0.93 6.65 20.54; H187 -2.80 5.81 21.68; H188 -2.55 4.64 20.36; H189 -2.05 4.24 22.00", "the path's end": "O109 1.94 2.08 16.55; Ti115 1.88 3.87 17.23; O123 1.89 -0.84 17.39; O127 -0.04 0.58 18.07; O128 3.82 0.60 18.04; Ti133 1.87 0.93 18.28; Ti138 0.01 6.18 18.09; O139 1.56 2.84 18.91; Ti145 0.64 3.45 20.39; C146 -1.48 0.23 21.16; C147 -1.63 1.67 21.60; C148 -1.95 1.76 23.09; O149 -0.43 2.39 21.36; H150 -0.98 0.15 20.19; H151 -0.86 -0.33 21.87; H152 -2.46 -0.26 21.10; H153 -2.42 2.15 21.02; H154 -1.15 1.31 23.67; H155 -2.08 2.79 23.41; H156 -2.88 1.22 23.30; C157 2.08 -1.31 21.59; C158 2.57 0.07 21.22; C159 4.09 0.13 21.14; O160 1.99 0.43 19.98; H161 0.99 -1.34 21.61; H162 2.43 -2.03 20.85; H163 2.46 -1.59 22.58; H164 2.21 0.81 21.95; H165 4.43 1.10 20.78; H166 4.51 -0.04 22.13; H167 4.46 -0.66 20.47; C168 4.17 3.47 22.52; C169 3.40 3.98 21.31; C170 3.61 5.46 21.09; O171 2.01 3.71 21.50; H172 5.24 3.59 22.35; H173 3.88 4.04 23.40; H174 3.96 2.42 22.70; H175 3.72 3.43 20.41; H176 3.42 6.02 22.01; H177 2.91 5.84 20.34; H178 4.64 5.67 20.77; C179 -0.24 6.11 22.30; C180 -0.99 5.89 21.00; C181 -2.31 5.17 21.22; O182 -0.14 5.16 20.07; H183 -0.82 6.75 22.96; H184 0.73 6.59 22.11; H185 -0.06 5.16 22.81; H186 -1.18 6.85 20.53; H187 -3.01 5.85 21.72; H188 -2.74 4.84 20.28; H189 -2.17 4.29 21.85"}, "notes_on_the_results": {"doubts": ["At the path's start Ti145–O160 lengthened by over a fifth already. No saddle was located for that, and one may lie higher.", "In the saddle the molecule comes within 2.5 Å of its periodic image, so the values are those of a crowded layer."]}, "run_times": ["search for the step's paths with the learned potential PET-MAD and D3(BJ) (189 atoms): 10,047 s on 16 vCPUs (AMD EPYC).", "first guesses at the step's saddles with the learned potential PET-MAD and D3(BJ) (189 atoms): 808 s on 16 vCPUs (Intel Xeon).", "searches for saddles and their ends with a learned potential, and not DFT, 3 runs (189 atoms): 45 to 362 s each on one shared H100.", "turning groups about their bonds, with no energies: 4 s on 4 vCPUs (AMD EPYC).", "relaxations with a learned potential, and not DFT, 2 runs (189 atoms): 97 to 116 s each on one shared H100.", "checks of the proposed structures with the learned potential PET-MAD and D3(BJ), 2 runs (189 atoms): 65 to 480 s each on 8 vCPUs (AMD EPYC, Intel Xeon).", "r²SCAN+rVV10 relaxation in our DFT code, with the learned potential PET-MAD choosing the steps, 9 runs (144 to 189 atoms): 70 to 232 s each on 16 vCPUs (AMD EPYC, Intel Xeon).", "r²SCAN+rVV10 single point in our DFT code, with a search for lower electronic states, 12 runs (144 to 189 atoms): 120 to 364 s each on 16 vCPUs (AMD EPYC, AMD EPYC 9755, Intel Xeon).", "r²SCAN+rVV10 relaxation of a molecule in our DFT code, with the learned potential PET-MAD choosing the steps (45 atoms): 53 s on 16 vCPUs (AMD EPYC).", "r²SCAN+rVV10 single point of a molecule in our DFT code, with a search for lower electronic states (45 atoms): 74 s on 16 vCPUs (AMD EPYC).", "r²SCAN+rVV10 search for saddles and their ends in our DFT code, with the learned potential PET-MAD choosing the steps (189 atoms): 3,431 s on 16 vCPUs (Intel Xeon).", "search for the lowest product with the learned potential PET-MAD and D3(BJ) (189 atoms): 1,263 s on 16 vCPUs (Intel Xeon).", "rev-vdW-DF2 single point in our DFT code, with a search for lower electronic states, 2 runs (144 to 189 atoms): 75 to 112 s each on 16 vCPUs (AMD EPYC, Intel Xeon).", "RPBE single point in our DFT code, with a search for lower electronic states, 2 runs (144 to 189 atoms): 70 to 101 s each on 16 vCPUs (AMD EPYC, Intel Xeon).", "HSE06-D3(BJ) single point in our DFT code, with a search for lower electronic states (189 atoms): 1,114 s on 16 vCPUs (Intel Xeon).", "ωB97M-V single point in our DFT code, with a search for lower electronic states, 2 runs (144 to 189 atoms): 1,726 to 1,981 s each on 16 vCPUs (AMD EPYC 9755, Intel Xeon).", "rev-vdW-DF2 single point of a molecule in our DFT code, with a search for lower electronic states (45 atoms): 37 s on 16 vCPUs (AMD EPYC).", "RPBE single point of a molecule in our DFT code, with a search for lower electronic states (45 atoms): 30 s on 16 vCPUs (AMD EPYC).", "HSE06-D3(BJ) single point of a molecule in our DFT code, with a search for lower electronic states (45 atoms): 26 s on one H200.", "ωB97M-V single point of a molecule in our DFT code, with a search for lower electronic states (45 atoms): 27 s on one H200.", "HSE06-D3(BJ) single point in our DFT code, with a search for lower electronic states (144 atoms): 17 s on one H200.", "rev-vdW-DF2 single points on 3 structures in our DFT code, with a search for lower electronic states (189 atoms): 281 s on 16 vCPUs (AMD EPYC).", "RPBE single points on 3 structures in our DFT code, with a search for lower electronic states (189 atoms): 172 s on 16 vCPUs (AMD EPYC).", "HSE06-D3(BJ) single points on 3 structures in our DFT code, with a search for lower electronic states (189 atoms): 1,574 s on 16 vCPUs (AMD EPYC).", "ωB97M-V single points on 3 structures in our DFT code, with a search for lower electronic states (189 atoms): 7,426 s on 16 vCPUs (Intel Xeon).", "r²SCAN+rVV10 force constants by finite differences in our DFT code, 5 runs (45 to 189 atoms): 291 to 2,373 s each on 16 vCPUs (AMD EPYC, Intel Xeon)."]}